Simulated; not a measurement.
{"material": "amorphous SiO₂/largely crystalline HfO₂ with an oxide layer of 50% Ta and 50% Y, at 3.6×10¹⁴ cations/cm²", "family": "thinner and thicker dipole layers between amorphous silica and largely crystalline hafnia", "design": {"dopant": "Y", "codopant": "Ta", "share": 50, "cations": 4}, "added_cations_1e14_per_cm2": {"Ta": 1.81, "Y": 1.81}, "method": "Learned potentials made this structure. NEP89 quenched the two films, and PET-MAD relaxed them, and then, with every mass set to 25 u, melted the middle of the stack at 5000 K, held it at 3200 K for 4.5 ps, cooled it to 1400 K in 9 ps and then to 100 K, and relaxed it. r²SCAN at 500 eV (PAW, Γ point, dipole correction) then relaxed it for up to 12 steps, towards 0.12 eV/Å. Atoms tagged 0 stayed where the potentials put them, and those tagged 2 moved as one body. The undoped stacks' and crystalline oxides' values were calculated beforehand in the DFT code, with the same PAW files. A threshold shift is the vacuum step of a blank, which is the same stack with a layer of HfO₂, less this stack's. The blank's layer has as many cations as this one. What HSE06 adds to the blank is taken from a blank with eight. No cell was tested for whether bonds still join the silica to the hafnia.", "check_against_measurements": "At this dose the method failed its check. With La, Al and Y, mean shifts from the blank were 0.165 V off, where predicting no shift gives 0.166, though the three came out in the measured order. From the stack with no layer, which wasn't the check's zero, they were 0.05 V off. The measured values were interpolated or scaled from other doses, and the other elements and quantities are unchecked at this one. Measured with Ta alone, in other stacks: about +0.1 V from a cap of unknown dose (Sato et al., VLSI Symposium 2008). Measured with Y alone, in other stacks: −0.14 V for 0.1 nm of its oxide, and −0.22 V for 0.7 nm (Zheng et al., IEEE Transactions on Electron Devices, 2022).", "limits": "There is no silicon channel, gate metal or fixed charge, and the layer was put at the interface by hand. The potentials have no explicit long-range electrostatics. PET-MAD's energies favour large dipoles more than r²SCAN's do, so it probably exaggerates differences between layers. The slab's free faces can set its gap. The melt's height is fixed by an assumed volume for each oxide, which the added thickness mostly repeats.", "note": "This is one small glass. Its step scatters from glass to glass by 0.6 to 1.2 V, depending on the layer, so only the mean of many is a prediction. A state's shares are as the DFT code divides it among the atoms, and another division would give other shares.", "zero_of_the_shifts": "The blank only adds HfO₂ to HfO₂, which should shift nothing, yet its vacuum step lies 0.21 ± 0.05 V from that of the stack with no layer, for an unknown cause. So the zero of these shifts is unsure by about that much, and those from the blank were mostly more negative than the measured ones. This layer's mean shift is negative from the blank and positive from the stack with no layer, so the calculation doesn't show which way it moves a threshold.", "threshold_shift_of_all_cells_V": {"mean": -0.13, "standard_error": 0.082, "cells": 127, "mean_from_the_stack_with_no_layer": 0.084}, "r2SCAN": {"vacuum_step_hafnia_less_silica_eV": -0.3, "slab_gap_eV": 3.757, "highest_filled_state_shares": {"O": 0.95, "Si": 0.0, "Hf": 0.05, "Y": 0.0, "Ta": 0.0}, "lowest_empty_state_shares": {"O": 0.37, "Si": 0.0, "Hf": 0.12, "Y": 0.01, "Ta": 0.5}, "threshold_shift_V": -1.232, "largest_force_left_eV_per_angstrom": 0.108, "dopants": {"Ta": {"effective_coordination_number": 4.79, "oxygen_bond_angstrom": 1.927, "share_of_its_oxygens_on_Si": 0.3, "share_of_its_oxygens_on_Hf": 0.9}, "Y": {"effective_coordination_number": 4.63, "oxygen_bond_angstrom": 2.242, "share_of_its_oxygens_on_Si": 0.7, "share_of_its_oxygens_on_Hf": 0.6}}, "Si_O_Si_bridges": 40, "oxygens_on_one_Si": 16, "O_O_bonds": 0}, "structure_from_the_learned_potentials": {"cell_angstrom": [10.5, 10.5, 28.0], "elements": "O O O O O O Si O Si Si Si O O O O O Si Si Si O O O O O O Si Si Si O O O Si O O O O Si O O O O Si O O O O Si Si O O Si Si O O Si O O O O O Si Si Si Si O O O Si O O O Si O O Hf O O Hf Hf Hf O O O Hf O O O O Hf O O O Hf O O Hf O O O O Hf O Hf O O Hf O O O O O O Hf Hf Hf O Hf Hf O O O Hf Hf O Hf O O O Hf O Hf O O O O O O O O Hf Hf O O Hf Y O O Ta O O O O Y Ta O O", "tags": "010001100100101110101101100111011110100001101111011100001100000110101010222211121121122122122121222111221222211122111111122211121211212121222211111111111111", "positions_angstrom": [[2.609, 7.785, 8.165], [7.521, 4.449, 10.779], [5.663, 5.964, 8.382], [4.306, 8.141, 6.217], [8.296, 1.01, 6.054], [8.49, 6.5, 12.126], [7.993, 0.174, 10.864], [8.242, 5.737, 7.377], [5.286, 4.387, 8.316], [8.492, 3.193, 10.934], [10.488, 8.053, 6.331], [6.395, 3.799, 7.307], [9.669, 0.631, 14.711], [2.153, 3.563, 5.597], [5.424, 3.312, 9.536], [1.199, 9.63, 9.479], [1.786, 5.71, 10.957], [8.825, 5.439, 5.891], [1.255, 8.054, 9.032], [3.838, 4.085, 7.654], [5.096, 0.79, 10.218], [3.368, 6.211, 11.0], [0.274, 1.742, 5.887], [7.523, 1.829, 10.305], [4.7, 8.592, 10.721], [6.728, 1.001, 6.384], [0.624, 3.317, 6.131], [4.558, 7.159, 11.501], [7.789, 6.853, 9.642], [9.572, 0.199, 10.573], [6.477, 1.127, 8.012], [5.396, 9.724, 9.82], [1.168, 5.237, 12.327], [5.93, 6.346, 11.394], [6.635, 2.797, 17.891], [6.797, 8.0, 7.401], [0.708, 3.354, 9.27], [1.538, 8.068, 5.813], [9.853, 0.628, 8.081], [2.889, 5.972, 6.142], [6.051, 10.086, 5.96], [3.519, 6.675, 14.232], [1.121, 1.786, 9.557], [4.785, 4.361, 5.237], [2.054, 1.985, 13.273], [1.702, 4.444, 9.901], [2.595, 0.879, 14.282], [0.234, 0.426, 9.428], [9.567, 6.902, 5.593], [9.711, 3.425, 9.933], [9.102, 4.0, 15.745], [7.458, 6.06, 11.012], [9.976, 4.324, 5.561], [4.895, 9.647, 8.282], [7.15, 6.618, 8.194], [6.222, 2.207, 5.4], [3.954, 0.06, 14.101], [1.082, 7.038, 10.265], [7.487, 4.775, 5.128], [0.604, 3.731, 7.685], [3.409, 4.463, 6.12], [5.507, 8.925, 6.963], [6.265, 3.812, 5.686], [6.044, 1.832, 9.415], [4.395, 7.515, 13.087], [0.049, 7.833, 7.983], [8.768, 2.722, 12.42], [2.859, 7.511, 6.582], [7.051, 9.689, 9.984], [9.984, 9.557, 5.982], [7.617, 0.085, 12.398], [9.77, 0.587, 6.474], [8.932, 3.775, 20.858], [1.939, 9.026, 20.865], [7.182, 10.44, 21.343], [3.682, 1.38, 22.872], [10.172, 9.353, 16.753], [3.26, 1.149, 17.593], [1.904, 3.817, 18.666], [5.434, 2.527, 22.446], [7.909, 2.732, 15.513], [5.335, 5.444, 17.257], [3.688, 9.071, 22.823], [0.31, 0.978, 16.388], [7.17, 9.964, 19.133], [1.935, 6.304, 21.055], [7.185, 6.63, 22.868], [0.223, 10.179, 19.245], [7.184, 5.189, 21.342], [1.935, 3.776, 20.861], [9.86, 4.81, 14.478], [5.437, 3.773, 20.859], [3.684, 10.439, 21.347], [3.601, 10.384, 19.218], [8.934, 9.024, 20.862], [6.667, 6.731, 16.404], [0.186, 6.63, 22.87], [5.433, 1.052, 21.058], [7.184, 1.381, 22.868], [8.775, 0.793, 17.427], [3.432, 6.303, 17.351], [10.058, 7.787, 14.638], [8.933, 2.527, 22.443], [3.686, 3.822, 22.817], [3.666, 7.893, 18.634], [1.936, 7.775, 22.448], [1.935, 1.054, 21.057], [0.184, 1.382, 22.87], [3.686, 6.628, 22.868], [2.168, 7.554, 14.354], [8.118, 7.387, 17.68], [1.368, 1.995, 18.037], [0.184, 10.441, 21.346], [3.685, 5.189, 21.342], [9.073, 9.242, 18.526], [2.545, 1.687, 15.744], [5.466, 4.116, 18.778], [8.221, 1.372, 13.865], [7.207, 5.21, 19.258], [3.328, 5.12, 14.143], [6.799, 0.499, 15.096], [5.435, 7.776, 22.444], [1.934, 2.527, 22.446], [0.184, 9.072, 22.821], [5.277, 9.327, 18.663], [2.03, 10.015, 17.144], [9.204, 4.624, 17.238], [8.934, 1.051, 21.055], [1.672, 8.741, 18.727], [5.433, 9.024, 20.859], [8.734, 6.495, 14.06], [7.095, 7.651, 14.639], [5.435, 6.301, 21.053], [10.357, 7.641, 18.918], [7.182, 9.073, 22.818], [3.86, 2.805, 18.505], [7.184, 3.824, 22.82], [1.716, 7.466, 16.979], [0.181, 3.823, 22.817], [0.184, 5.191, 21.343], [8.935, 7.776, 22.446], [8.935, 6.303, 21.056], [2.223, 4.781, 16.975], [9.103, 5.876, 18.701], [1.483, 3.944, 14.095], [5.857, 8.559, 16.928], [5.294, 0.546, 17.302], [1.006, 8.544, 15.516], [4.38, 7.102, 15.575], [1.415, 10.235, 14.684], [0.343, 4.992, 19.275], [10.416, 2.886, 15.812], [5.458, 9.226, 14.771], [7.104, 1.366, 16.84], [7.727, 5.286, 15.4], [3.606, 5.177, 19.195]]}, "structure_after_r2SCAN": {"cell_angstrom": [10.5, 10.5, 28.0], "elements": "O O O O O O Si O Si Si Si O O O O O Si Si Si O O O O O O Si Si Si O O O Si O O O O Si O O O O Si O O O O Si Si O O Si Si O O Si O O O O O Si Si Si Si O O O Si O O O Si O O Hf O O Hf Hf Hf O O O Hf O O O O Hf O O O Hf O O Hf O O O O Hf O Hf O O Hf O O O O O O Hf Hf Hf O Hf Hf O O O Hf Hf O Hf O O O Hf O Hf O O O O O O O O Hf Hf O O Hf Y O O Ta O O O O Y Ta O O", "tags": "010001100100101110101101100111011110100001101111011100001100000110101010222211121121122122122121222111221222211122111111122211121211212121222211111111111111", "positions_angstrom": [[2.609, 7.785, 8.165], [7.524, 4.563, 10.808], [5.663, 5.964, 8.382], [4.306, 8.141, 6.217], [8.296, 1.01, 6.054], [8.413, 6.688, 12.173], [8.001, 0.283, 11.0], [8.242, 5.737, 7.377], [5.286, 4.387, 8.316], [8.489, 3.303, 10.945], [10.488, 8.053, 6.331], [6.395, 3.799, 7.307], [9.921, 1.107, 14.84], [2.153, 3.563, 5.597], [5.451, 3.34, 9.542], [1.184, 9.668, 9.46], [1.79, 5.778, 10.957], [8.825, 5.439, 5.891], [1.254, 8.091, 9.028], [3.838, 4.085, 7.654], [5.062, 0.843, 10.186], [3.365, 6.267, 11.0], [0.274, 1.742, 5.887], [7.51, 1.904, 10.362], [4.643, 8.641, 10.668], [6.728, 1.001, 6.384], [0.624, 3.317, 6.131], [4.529, 7.246, 11.512], [7.781, 6.906, 9.635], [9.559, 0.262, 10.595], [6.477, 1.127, 8.012], [5.386, 9.775, 9.832], [1.18, 5.358, 12.338], [5.898, 6.43, 11.387], [6.823, 3.314, 18.011], [6.797, 8.0, 7.401], [0.686, 3.396, 9.282], [1.538, 8.068, 5.813], [9.853, 0.628, 8.081], [2.889, 5.972, 6.142], [6.051, 10.086, 5.96], [3.538, 7.054, 14.294], [1.089, 1.829, 9.579], [4.785, 4.361, 5.237], [2.179, 2.33, 13.338], [1.666, 4.501, 9.908], [2.798, 1.289, 14.368], [0.213, 0.462, 9.445], [9.567, 6.902, 5.593], [9.668, 3.481, 9.885], [9.257, 4.449, 15.856], [7.435, 6.172, 11.04], [9.976, 4.324, 5.561], [4.895, 9.647, 8.282], [7.15, 6.618, 8.194], [6.222, 2.207, 5.4], [4.153, 0.47, 14.132], [1.078, 7.096, 10.266], [7.487, 4.775, 5.128], [0.604, 3.731, 7.685], [3.409, 4.463, 6.12], [5.507, 8.925, 6.963], [6.265, 3.812, 5.686], [6.061, 1.857, 9.421], [4.389, 7.727, 13.05], [0.049, 7.833, 7.983], [8.831, 2.902, 12.431], [2.859, 7.511, 6.582], [7.026, 9.781, 10.158], [9.984, 9.557, 5.982], [7.743, 0.304, 12.562], [9.77, 0.587, 6.474], [9.15, 4.458, 20.962], [2.157, 9.708, 20.969], [7.401, 11.122, 21.448], [3.901, 2.062, 22.976], [10.381, 9.856, 16.87], [3.471, 1.782, 17.687], [2.148, 4.459, 18.796], [5.652, 3.209, 22.55], [8.094, 3.147, 15.629], [5.518, 6.018, 17.345], [3.906, 9.754, 22.928], [0.503, 1.472, 16.613], [7.353, 10.627, 19.147], [2.154, 6.987, 21.16], [7.403, 7.313, 22.972], [0.398, 10.817, 19.338], [7.402, 5.872, 21.446], [2.153, 4.459, 20.965], [9.942, 5.214, 14.531], [5.655, 4.456, 20.963], [3.902, 11.121, 21.451], [3.869, 11.06, 19.345], [9.152, 9.706, 20.966], [6.937, 7.232, 16.577], [0.404, 7.313, 22.974], [5.651, 1.735, 21.162], [7.403, 2.064, 22.972], [9.043, 1.341, 17.569], [3.648, 6.958, 17.458], [10.06, 8.205, 14.7], [9.151, 3.21, 22.547], [3.904, 4.504, 22.922], [3.8, 8.527, 18.788], [2.155, 8.458, 22.552], [2.153, 1.736, 21.161], [0.402, 2.064, 22.974], [3.904, 7.311, 22.972], [2.154, 7.9, 14.362], [8.354, 7.976, 17.803], [1.599, 2.666, 18.108], [0.402, 11.123, 21.45], [3.903, 5.872, 21.446], [9.27, 9.823, 18.658], [2.838, 2.178, 15.78], [5.677, 4.71, 18.878], [8.396, 1.681, 14.011], [7.412, 5.836, 19.342], [3.364, 5.491, 14.266], [7.031, 0.871, 15.308], [5.653, 8.459, 22.548], [2.153, 3.209, 22.55], [0.402, 9.754, 22.925], [5.437, 9.914, 18.782], [2.19, 10.732, 17.398], [9.365, 5.19, 17.313], [9.152, 1.733, 21.16], [1.838, 9.36, 18.843], [5.651, 9.707, 20.963], [8.78, 6.855, 14.089], [7.212, 8.075, 14.756], [5.653, 6.984, 21.157], [10.578, 8.241, 19.056], [7.4, 9.755, 22.922], [4.077, 3.43, 18.627], [7.403, 4.506, 22.924], [1.924, 8.124, 17.032], [0.4, 4.506, 22.921], [0.402, 5.874, 21.447], [9.153, 8.459, 22.551], [9.153, 6.986, 21.16], [2.425, 5.465, 17.139], [9.332, 6.431, 18.798], [1.582, 4.261, 14.179], [5.936, 8.968, 17.074], [5.464, 1.058, 17.369], [1.05, 8.959, 15.525], [4.405, 7.606, 15.584], [1.669, 10.625, 14.852], [0.564, 5.613, 19.379], [10.594, 3.381, 15.964], [5.612, 9.653, 14.919], [7.311, 1.842, 17.026], [7.835, 5.72, 15.499], [3.855, 5.821, 19.317]]}, "run_times": ["melt and quench of 2 cells with the learned potential PET-MAD, 64 runs (156 atoms): 2,221 to 5,518 s each on 4 vCPUs (AMD EPYC, Intel Xeon).", "r²SCAN relaxation, 127 runs (156 atoms): 96 to 543 s each on 16 vCPUs (AMD EPYC, Intel Xeon).", "HSE06 single point, 4 runs (156 atoms): 345 to 803 s each on 16 vCPUs (AMD EPYC, Intel Xeon)."]}